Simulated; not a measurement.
{"material": "amorphous SiO₂/largely crystalline HfO₂ with an oxide layer of 50% Ba and 50% V", "family": "dipole layers between amorphous silica and largely crystalline hafnia", "design": {"dopant": "Ba", "codopant": "V", "share": 50}, "added_cations_1e14_per_cm2": {"Ba": 3.63, "V": 3.63}, "method": "Learned potentials made this structure. NEP89 quenched the two films, and PET-MAD relaxed them, and then, with every mass set to 25 u, melted the middle of the stack at 5000 K, held it at 3200 K for 4.5 ps, cooled it to 1400 K in 9 ps and then to 100 K, and relaxed it. r²SCAN at 500 eV (PAW, Γ point, dipole correction) then relaxed it for up to 12 steps, towards 0.12 eV/Å. Atoms tagged 0 stayed where the potentials put them, and those tagged 2 moved as one body. The undoped stacks' and crystalline oxides' values were calculated beforehand in the DFT code, with the same PAW files. A threshold shift is the vacuum step of a blank, which is the same stack with a layer of HfO₂, less this stack's.", "check_against_measurements": "This method missed its check: for six elements, differences between mean shifts were 0.32 V off, where 0.25 was allowed and predicting no change gives 0.44. That supports a large change's direction, and not its size. The other quantities are unchecked. No measured shift was compared for Ba. No measured shift was compared for V.", "limits": "There is no silicon channel, gate metal or fixed charge, and the layer was put at the interface by hand. The potentials have no explicit long-range electrostatics. PET-MAD's energies favour large dipoles more than r²SCAN's do, so it probably exaggerates differences between layers. The slab's free faces can set its gap. The melt's height is fixed by an assumed volume for each oxide, which the added thickness mostly repeats.", "note": "This is one small glass. Its step scatters from glass to glass by 0.6 to 1.2 V, depending on the layer, so only the mean of many is a prediction. A state's shares are as the DFT code divides it among the atoms, and another division would give other shares.", "zero_of_the_shifts": "The blank only adds HfO₂ to HfO₂, which should shift nothing, yet its vacuum step lies 0.26 ± 0.05 V from that of the stack with no layer, for an unknown cause. So the zero of these shifts is unsure by about that much, and those from the blank were mostly more negative than the measured ones.", "threshold_shift_of_all_cells_V": {"mean": -0.621, "standard_error": 0.083, "cells": 127, "mean_from_the_stack_with_no_layer": -0.362}, "r2SCAN": {"vacuum_step_hafnia_less_silica_eV": -0.731, "slab_gap_eV": 2.732, "highest_filled_state_shares": {"O": 0.93, "Si": 0.06, "Hf": 0.0, "V": 0.0, "Ba": 0.01}, "lowest_empty_state_shares": {"O": 0.27, "Si": 0.0, "Hf": 0.01, "V": 0.71, "Ba": 0.01}, "threshold_shift_V": 0.184, "largest_force_left_eV_per_angstrom": 0.091, "dopants": {"Ba": {"effective_coordination_number": 6.22, "oxygen_bond_angstrom": 2.756, "share_of_its_oxygens_on_Si": 0.36, "share_of_its_oxygens_on_Hf": 0.36}, "V": {"effective_coordination_number": 3.57, "oxygen_bond_angstrom": 1.701, "share_of_its_oxygens_on_Si": 0.2, "share_of_its_oxygens_on_Hf": 0.4}}, "Si_O_Si_bridges": 45, "oxygens_on_one_Si": 6, "O_O_bonds": 0}, "structure_from_the_learned_potentials": {"cell_angstrom": [10.5, 10.5, 30.0], "elements": "O O Si Si O O O O O Si O O O Si Si Si O O Si O Si O O Si O Si O Si O O O O O O O Si Si O Si O Si Si Si O O O Si Si O Si O O O O Si O O Si O O O O O O Si O O O O O Si O Hf O O O O Hf Hf Hf O O O O O Hf O Hf O Hf O O O O Hf Hf O O Hf O O O Hf Hf Hf O O O O Hf O O Hf O O Hf Hf O O O O O O O O Hf O Hf O O O O Hf O O O Hf Hf O Hf O O Hf O V Ba O O Ba V Ba O O O O O O V O O O Ba O V O O", "tags": "0101110001010011111010110011101101100000001000010100000110111011010100112212122211112121211122221212111212221122211211221221111211121221222112121111111111111111111111", "positions_angstrom": [[4.548, 9.423, 6.328], [9.869, 3.461, 9.408], [1.286, 8.733, 8.937], [0.721, 2.622, 9.743], [0.44, 1.103, 14.458], [3.375, 0.99, 10.651], [8.358, 1.677, 8.498], [8.595, 7.397, 7.791], [8.01, 4.345, 7.603], [4.128, 6.798, 10.241], [7.079, 8.586, 5.838], [0.792, 1.599, 11.0], [4.397, 6.359, 8.715], [4.321, 5.8, 7.218], [7.063, 7.647, 14.027], [0.692, 10.271, 13.662], [8.988, 8.515, 10.361], [8.509, 4.537, 12.169], [9.602, 5.564, 11.559], [0.946, 1.65, 8.48], [9.362, 7.328, 9.257], [2.76, 8.645, 8.249], [5.899, 1.197, 9.716], [4.8, 4.347, 11.684], [8.089, 6.135, 5.612], [7.242, 4.876, 6.259], [7.842, 8.14, 15.408], [4.42, 1.875, 9.792], [4.203, 8.255, 10.773], [6.336, 0.711, 5.356], [7.678, 8.455, 12.745], [2.609, 6.196, 10.648], [6.229, 2.314, 7.395], [5.392, 4.577, 15.782], [3.219, 4.292, 12.272], [0.662, 1.818, 6.869], [0.393, 9.435, 6.262], [3.767, 2.085, 8.33], [6.037, 2.273, 5.798], [2.039, 2.406, 6.293], [8.977, 3.139, 8.067], [6.831, 1.205, 8.396], [1.924, 0.416, 11.087], [0.237, 0.528, 5.963], [6.647, 10.227, 7.775], [4.456, 2.57, 5.657], [3.451, 2.866, 6.912], [9.127, 8.45, 12.014], [1.895, 8.942, 5.82], [2.058, 4.772, 11.15], [9.952, 2.892, 6.784], [6.951, 3.549, 5.286], [3.434, 4.455, 7.195], [9.718, 8.455, 5.669], [8.378, 7.651, 6.204], [4.763, 3.291, 10.485], [1.937, 3.686, 9.95], [3.227, 8.516, 6.675], [10.035, 9.623, 12.673], [0.57, 4.871, 11.76], [2.021, 10.47, 12.645], [3.613, 6.975, 6.348], [5.9, 4.019, 12.816], [5.114, 5.827, 11.162], [6.135, 9.835, 6.278], [9.078, 5.937, 10.055], [0.512, 7.299, 9.114], [9.79, 6.987, 12.335], [0.296, 9.447, 7.875], [5.799, 5.492, 6.652], [7.385, 4.552, 13.336], [1.434, 9.604, 10.276], [1.436, 0.131, 23.184], [5.271, 8.885, 22.705], [9.134, 7.203, 20.775], [0.068, 0.135, 24.657], [1.157, 7.072, 21.052], [9.273, 1.88, 24.284], [1.435, 7.131, 23.183], [9.273, 8.879, 24.287], [2.015, 3.748, 17.178], [10.201, 9.472, 16.433], [3.837, 0.102, 20.763], [1.036, 5.433, 18.974], [5.316, 7.134, 24.663], [7.62, 7.004, 19.459], [8.128, 0.13, 24.712], [4.934, 5.402, 20.565], [2.548, 1.881, 22.9], [10.244, 5.332, 20.551], [3.84, 3.67, 20.753], [6.362, 0.136, 21.025], [0.068, 7.134, 24.658], [8.128, 3.631, 24.711], [4.02, 8.879, 24.288], [6.684, 7.131, 23.189], [5.63, 1.997, 15.708], [0.021, 5.387, 22.7], [2.373, 0.126, 19.276], [7.796, 1.881, 22.901], [2.523, 5.574, 15.364], [9.075, 10.406, 20.426], [7.617, 3.635, 19.349], [1.436, 3.631, 23.183], [4.996, 8.882, 20.566], [8.127, 7.13, 24.714], [5.316, 0.133, 24.662], [7.797, 5.382, 22.9], [3.495, 1.883, 19.011], [4.894, 1.89, 20.586], [7.798, 8.88, 22.901], [5.316, 3.633, 24.663], [4.02, 5.38, 24.289], [8.774, 5.325, 19.107], [1.141, 3.634, 20.955], [4.021, 1.88, 24.29], [7.449, 0.278, 19.228], [6.383, 7.112, 21.086], [0.021, 8.885, 22.7], [5.27, 5.386, 22.706], [3.859, 7.149, 20.833], [0.068, 3.632, 24.656], [2.875, 3.632, 24.711], [8.802, 8.013, 18.125], [0.987, 1.854, 19.015], [10.213, 1.848, 20.548], [6.371, 3.687, 21.005], [6.685, 0.13, 23.19], [1.077, 8.897, 19.191], [8.778, 1.92, 19.039], [9.124, 3.593, 20.84], [2.876, 0.13, 24.712], [2.354, 7.172, 19.373], [0.021, 1.886, 22.698], [2.549, 8.881, 22.897], [1.12, 0.174, 21.041], [9.272, 5.381, 24.285], [6.684, 3.631, 23.189], [5.269, 1.886, 22.705], [2.372, 3.623, 19.252], [7.861, 10.429, 17.224], [2.875, 7.131, 24.71], [10.323, 8.862, 20.675], [2.548, 5.381, 22.899], [1.487, 5.424, 16.687], [3.314, 3.039, 14.999], [7.38, 6.053, 13.896], [7.536, 3.461, 17.269], [10.012, 2.125, 16.576], [1.929, 8.937, 16.284], [3.321, 7.978, 13.099], [0.005, 5.159, 16.121], [3.621, 8.828, 18.962], [1.263, 9.014, 14.585], [6.243, 1.891, 19.108], [2.05, 10.386, 17.161], [1.837, 7.319, 17.219], [8.678, 8.992, 16.729], [6.478, 8.82, 19.116], [3.469, 8.785, 15.772], [3.543, 5.463, 18.94], [4.961, 6.93, 16.712], [6.261, 5.511, 19.006], [6.54, 3.357, 15.87], [7.746, 3.502, 14.514], [5.514, 7.807, 14.266]]}, "structure_after_r2SCAN": {"cell_angstrom": [10.5, 10.5, 30.0], "elements": "O O Si Si O O O O O Si O O O Si Si Si O O Si O Si O O Si O Si O Si O O O O O O O Si Si O Si O Si Si Si O O O Si Si O Si O O O O Si O O Si O O O O O O Si O O O O O Si O Hf O O O O Hf Hf Hf O O O O O Hf O Hf O Hf O O O O Hf Hf O O Hf O O O Hf Hf Hf O O O O Hf O O Hf O O Hf Hf O O O O O O O O Hf O Hf O O O O Hf O O O Hf Hf O Hf O O Hf O V Ba O O Ba V Ba O O O O O O V O O O Ba O V O O", "tags": "0101110001010011111010110011101101100000001000010100000110111011010100112212122211112121211122221212111212221122211211221221111211121221222112121111111111111111111111", "positions_angstrom": [[4.548, 9.423, 6.328], [9.857, 3.468, 9.403], [1.286, 8.733, 8.937], [0.717, 2.65, 9.721], [0.222, 1.181, 14.31], [3.362, 1.015, 10.685], [8.358, 1.677, 8.498], [8.595, 7.397, 7.791], [8.01, 4.345, 7.603], [4.133, 6.829, 10.231], [7.079, 8.586, 5.838], [0.786, 1.645, 10.99], [4.397, 6.359, 8.715], [4.321, 5.8, 7.218], [6.821, 7.493, 14.005], [0.448, 10.321, 13.552], [8.872, 8.46, 10.35], [8.583, 4.487, 12.227], [9.606, 5.566, 11.588], [0.946, 1.65, 8.48], [9.348, 7.302, 9.263], [2.76, 8.645, 8.249], [5.891, 1.201, 9.716], [4.784, 4.353, 11.618], [8.089, 6.135, 5.612], [7.242, 4.876, 6.259], [7.445, 7.973, 15.472], [4.413, 1.878, 9.787], [4.184, 8.292, 10.747], [6.336, 0.711, 5.356], [7.541, 8.347, 12.792], [2.604, 6.234, 10.63], [6.229, 2.314, 7.395], [4.798, 4.363, 15.238], [3.21, 4.282, 12.21], [0.662, 1.818, 6.869], [0.393, 9.435, 6.262], [3.767, 2.085, 8.33], [6.037, 2.273, 5.798], [2.039, 2.406, 6.293], [8.977, 3.139, 8.067], [6.831, 1.205, 8.396], [1.893, 0.444, 11.076], [0.237, 0.528, 5.963], [6.647, 10.227, 7.775], [4.456, 2.57, 5.657], [3.451, 2.866, 6.912], [8.961, 8.416, 12.007], [1.895, 8.942, 5.82], [2.06, 4.803, 11.115], [9.952, 2.892, 6.784], [6.951, 3.549, 5.286], [3.434, 4.455, 7.195], [9.718, 8.455, 5.669], [8.378, 7.651, 6.204], [4.717, 3.336, 10.386], [1.91, 3.733, 9.905], [3.227, 8.516, 6.675], [9.809, 9.696, 12.548], [0.595, 4.92, 11.769], [1.868, 10.494, 12.639], [3.613, 6.975, 6.348], [5.951, 3.931, 12.619], [5.099, 5.85, 11.147], [6.135, 9.835, 6.278], [9.093, 5.908, 10.07], [0.512, 7.299, 9.114], [9.728, 7.006, 12.346], [0.296, 9.447, 7.875], [5.799, 5.492, 6.652], [7.357, 4.452, 13.286], [1.426, 9.621, 10.269], [0.531, 0.099, 22.902], [4.366, 8.853, 22.423], [8.255, 7.134, 20.622], [-0.838, 0.103, 24.375], [0.277, 7.051, 20.745], [8.368, 1.849, 24.002], [0.53, 7.099, 22.901], [8.368, 8.848, 24.005], [1.203, 3.655, 16.914], [9.563, 9.637, 16.277], [2.995, 0.081, 20.519], [0.242, 5.405, 18.679], [4.411, 7.102, 24.381], [6.819, 7.025, 19.25], [7.223, 0.099, 24.43], [4.094, 5.36, 20.285], [1.643, 1.849, 22.618], [9.408, 5.32, 20.267], [2.979, 3.644, 20.498], [5.503, 0.103, 20.735], [-0.837, 7.102, 24.376], [7.222, 3.6, 24.429], [3.115, 8.848, 24.006], [5.779, 7.099, 22.907], [5.125, 1.796, 15.347], [-0.884, 5.355, 22.418], [1.564, 0.106, 19.059], [6.891, 1.85, 22.619], [2.029, 5.465, 15.204], [8.224, 10.444, 20.247], [6.791, 3.628, 19.086], [0.53, 3.599, 22.901], [4.169, 8.854, 20.278], [7.222, 7.098, 24.432], [4.411, 0.101, 24.38], [6.892, 5.35, 22.618], [2.694, 1.867, 18.746], [4.068, 1.868, 20.306], [6.893, 8.849, 22.619], [4.411, 3.601, 24.381], [3.115, 5.349, 24.007], [7.966, 5.354, 18.804], [0.273, 3.611, 20.675], [3.116, 1.848, 24.008], [6.652, 0.258, 18.983], [5.52, 7.086, 20.8], [-0.884, 8.854, 22.418], [4.365, 5.354, 22.424], [3.011, 7.101, 20.563], [-0.838, 3.601, 24.374], [1.97, 3.6, 24.429], [8.241, 8.321, 18.31], [0.18, 1.809, 18.758], [9.367, 1.823, 20.279], [5.506, 3.657, 20.72], [5.78, 0.098, 22.908], [0.316, 8.879, 18.916], [7.97, 1.909, 18.756], [8.265, 3.592, 20.554], [1.971, 0.099, 24.43], [1.549, 7.141, 19.117], [-0.884, 1.854, 22.416], [1.644, 8.85, 22.615], [0.247, 0.13, 20.761], [8.367, 5.349, 24.003], [5.779, 3.6, 22.907], [4.364, 1.855, 22.423], [1.538, 3.578, 19.006], [7.153, 10.428, 16.97], [1.97, 7.099, 24.428], [9.439, 8.822, 20.322], [1.643, 5.35, 22.617], [0.854, 5.372, 16.413], [2.638, 2.75, 14.858], [7.257, 5.932, 13.882], [6.693, 3.441, 17.016], [9.331, 2.076, 16.325], [1.551, 8.904, 16.142], [3.096, 8.001, 13.0], [-0.571, 5.238, 15.7], [2.826, 8.801, 18.715], [0.88, 9.027, 14.487], [5.443, 1.86, 18.842], [1.525, 10.403, 16.917], [1.224, 7.274, 16.951], [8.119, 9.046, 16.702], [5.686, 8.792, 18.838], [3.11, 8.72, 15.687], [2.747, 5.403, 18.639], [4.311, 6.554, 16.466], [5.466, 5.492, 18.752], [5.971, 3.194, 15.495], [7.512, 3.334, 14.452], [5.252, 7.592, 14.125]]}, "run_times": ["melt and quench of 2 cells with the learned potential PET-MAD, 64 runs (166 atoms): 2,913 to 5,235 s each on 4 vCPUs (AMD EPYC, Intel Xeon).", "r²SCAN relaxation, 128 runs (166 atoms): 122 to 1,188 s each on 16 vCPUs (AMD EPYC, Intel Xeon).", "HSE06 single point, 4 runs (166 atoms): 581 to 1,053 s each on 16 vCPUs (AMD EPYC)."]}